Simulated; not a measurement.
{"formula": "V2MoO8", "space_group": "C2/m", "property": "surface energy and band edges", "of": {"face": "(5 0 1)", "terminations": ["O (out of MoO4), with O (out of MoO4) at 1.36 Å, VO2 at 1.49 Å, VO2 at 2.59 Å, O (out of MoO4) at 2.72 Å, VO2 at 2.85 Å, VO2 at 3.95 Å, MoO3 (out of MoO4) at 4.08 Å and VO2 at 4.21 Å beneath it as cut", "O (out of MoO4), with MoO3 (out of MoO4) at 1.36 Å, MoO3 (out of MoO4) at 2.71 Å, VO2 at 2.84 Å, VO2 at 3.94 Å, MoO3 (out of MoO4) at 4.07 Å and VO2 at 4.20 Å beneath it as cut"]}, "method": {"name": "r²SCAN on a slab", "program": "dft"}, "notes": ["The cut isn't flat, but goes round some atoms.", "The cut breaks 6.9 Mo–O (1.89 to 1.93 Å) and 4.0 V–O (2.27 Å) bonds per nm², for the two new faces together.", "The slab's two sides differ, so its energy and stress are their means, and any pair of numbers is in the order of the terminations.", "The slab is bare and stoichiometric. A learned potential (PET-OMat) chose its cut.", "The remaining notes are on the crystal's structure and ground state.", "A real form can lie above another if it is made at high pressure or temperature. DFT can also misrank two forms, as r²SCAN puts rutile above anatase, and hcp Co above bcc."], "caution": "Some of these results are doubtful; see the notes after them.", "structure": {"cell": {"a": 19.188, "b": 3.71, "c": 3.857, "beta": 90.21}, "sites": [["V", "4i", 0.1896, 0, 0.0909], ["Mo", "2a", 0, 0, 0], ["O", "2b", 0, 0.5, 0], ["O", "2c", 0, 0, 0.5], ["O", "4i", 0.0987, 0, 0.0044], ["O", "4i", 0.189, 0, 0.5025], ["O", "4i", 0.2913, 0, 0.9935]], "relaxed_in": "r²SCAN", "starting_structure": "a calculated one from the Materials Project", "slab": {"atoms": 132, "thickness_A": 16.3, "surface_cell": {"a": 3.71, "b": 27.25, "gamma": 90.0}}}, "values": {"mean_surface_energy_J_per_m2": null, "ionisation_energy_eV": null, "electron_affinity_eV": null}, "ground_state": {"method": "r²SCAN", "program": "dft", "energy_above_hull_meV_per_atom": 72, "magnetic_order": "none"}, "notes_on_the_results": {"notes": ["As cut, the slab seems to have an electric field inside, from a polar cut or from charge that passes between its sides, and it wasn't relaxed. Another termination of this face needn't have one. Such a field tilts a slab's levels, and makes its energy depend on its thickness. So its figures are unreliable, and none is given as a value.", "The remaining notes are on the crystal's structure and ground state.", "Another structure of this formula, one from the Materials Project in space group Cm, lies 48 meV per atom below the crystal.", "In r²SCAN, a gap as narrow as this crystal's is often half the real one, or less."], "on_the_method": {"known_error": "None applies, since it gives no value."}}, "run_times": {"this_property": ["The learned potential PET-OMat, first guess at the structure, which DFT may not use (11 atoms): 8 s on 4 vCPUs (AMD EPYC).", "The learned potential PET-OMat, screening and relaxations of candidate slabs, 3 runs (at most 128 atoms): from 2.3 min (1 face) to 12 min (15 faces) on 16 vCPUs (AMD EPYC), summing to 17 min.", "r²SCAN single point, 16 runs: from 15 s (11 atoms, 400 k-points) to 7.3 min (132 atoms, 30 k-points, cell with vacuum) on 16 vCPUs, summing to 38 min.", "r²SCAN single point (11 atoms, 240 k-points): 18 s on 4 vCPUs (AMD EPYC).", "r²SCAN relaxation in a fixed cell, 6 runs (cell with vacuum): from 73 s (88 atoms, 6 k-points, 10 steps) to 7.6 min (132 atoms, 20 k-points, 10 steps) on 16 vCPUs (AMD EPYC), summing to 17 min.", "HSE06 single point with band energies (11 atoms, 100 k-points, bands at 1 k-point): 16 s on 16 vCPUs (AMD EPYC).", "HSE06 single point, 2 runs: 53 s (11 atoms, 100 k-points) and 2.9 h (66 atoms, 6 k-points, cell with vacuum) on 16 vCPUs.", "r²SCAN single point with band energies, 2 runs (11 atoms, bands at 1 k-point): 8 s (100 k-points) and 10 s (192 k-points) on 4 vCPUs (AMD EPYC).", "HSE06 single point, unfinished (88 atoms, 6 k-points, cell with vacuum): 5.0 h on 32 vCPUs (Intel Xeon).", "Together these used 227 vCPU-hours.", "These runs were for 5 cuts of its faces together."]}}